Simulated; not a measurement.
{"formula": "Y2PtIn3", "space_group": "Pmm2", "property": "optical response and colour of a metal", "method": {"name": "r²SCAN", "program": "dft", "known_error": "In our tests on 21 metals, its reflectance near 633 nm missed the measured one by 4 percentage points in the median, but by 19 to 28 in copper, TiN and AuAl₂, and in an earlier test by 38 in VN."}, "notes": ["The spectrum is that of independent particles, without local fields or spin–orbit coupling. The free electrons' damping isn't calculated, but taken as 0.1 eV. The transitions between bands are smeared by 0.1 eV, and their lifetimes, which would smooth peaks and dips, are left out.", "A reflectance is a flat surface's at normal incidence, and the colour is that of its mirror reflection in daylight. They and ε are means over polarisations. The film is free-standing and has that mean ε, and the sunlight is AM1.5G. The sphere is far smaller than the wavelength, and a value for a range is a mean over photon energy. The dip is the lowest clear local minimum from 390 to 750 nm, and its place is only rough.", "The lowest plasmon is taken as the first energy at which ε₁ rises through zero with an ε₂ under 2, or under 5 if that zero is sharp. The strongest peak of energy loss can lie far higher. Over 8 eV ε₁ often grazes zero, so the plasmon can be many eV wide, and another zero could have counted. Its energy hasn't been tested against measurement."], "values": {"unscreened_plasma_energy_of_free_electrons_eV": 4.2, "least_unscreened_plasma_energy_over_polarisations_eV": 2.61, "polarisation_of_plasmon_and_onset": "along a", "lowest_plasmon_eV": 12.47, "interband_onset_eV": null, "reflectance_percent": {"450 nm": 50, "550 nm": 53, "633 nm": 58, "650 nm": 57}, "permittivity_at_633_nm": {"ε1": -0.61, "ε2": 22}, "dip_in_reflectance": {"wavelength_nm": 720, "reflectance_percent": 54}, "interband_ε2": {"0.5 eV": 48, "0.75 eV": 31, "1 eV": 23, "1.25 eV": 22, "1.5 eV": 25, "2 eV": 21, "3 eV": 12, "5 eV": 7.5}, "plasmonic_quality_−ε1/ε2_at_633_nm": 0.03, "colour_CIELAB": {"L*": 78, "a*": 2, "b*": 4, "C*": 5}, "sunlight_absorbed_by_an_opaque_piece_percent": 43, "daylight_through_a_10_nm_film_percent": 25, "width_of_hyperbolic_range_eV": 0.0, "absorption_of_a_small_sphere_in_water_um2_per_um3": {"400 to 700 nm": 17, "700 to 1350 nm": 5.6}, "mean_interband_ε2_from_800_to_2500_nm": 27}, "structure": {"cell": {"a": 3.659, "b": 4.771, "c": 8.238}, "sites": [["Y", "1a", 0, 0, 0], ["Y", "1b", 0, 0.5, 0.4415], ["Pt", "1c", 0.5, 0, 0.2913], ["In", "1c", 0.5, 0, 0.6185], ["In", "1d", 0.5, 0.5, 0.1356], ["In", "1d", 0.5, 0.5, 0.7959]], "relaxed_in": "r²SCAN", "starting_structure": "a calculated one from the Alexandria database"}, "ground_state": {"method": "r²SCAN", "program": "dft", "energy_above_hull_meV_per_atom": 108, "magnetic_order": "none"}, "notes_on_the_results": {"notes": ["The free electrons' plasma energy is 4.20 eV (5.7 along a, 3.6 along b and 2.6 along c). The plasmon is given for light polarised along a, where the crystal conducts best. That polarisation's ε₁ first rises through zero at 3.24 eV, but with an ε₂ of 8.2 that is too damped to count as a plasmon. The lowest zero that is sharp, or has little loss, is the plasmon at 12.47 eV.", "For light polarised along a, the ε₂ of the transitions between bands is already over 1 at 0.3 eV, the lowest energy that is looked at, so no onset is given. A clear window, in which it stays under 1 just above the plasmon, is looked for only where the plasmon lies under 5 eV.", "At 633 nm, by axis, ε is −8.6 + 15i along a, 1.0 + 23i along b and 5.8 + 27i along c. Depending on the polarisation, it reflects 63% along a, 55% along b and 55% along c, a contrast of 8 points.", "The absorption of a small sphere of it in water has no strong, clear peak between 0.5 and 5 eV, but rises to 69 μm² per μm³ by 5 eV. The sphere's plasmon needs ε₁ near −3.5 and a small ε₂.", "From 0.31 eV to 2.50 eV, ε₁ is negative for one polarisation and positive for another, and that is the widest of several such stretches. But to count as hyperbolic it has to be larger in size than ε₂ in both, and no such range is 0.05 eV wide. Within that stretch it comes nearest at 1.08 eV, where ε is −21 + 16i along a, −2.1 + 26i along b and 18 + 28i along c."]}, "run_times": {"this_property": ["r²SCAN single point with independent-particle optics (6 atoms, 432 k-points, 216-point k-mesh for the optics, 98 bands, k·p interpolation between the k-points): 80 s on 4 vCPUs (Intel Xeon)."]}}